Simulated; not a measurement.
{"formula": "Fe3Ni2Pd3", "space_group": "Pmmm", "property": "Bader charges", "method": {"name": "r²SCAN, with Bader's analysis of the density", "program": "our DFT code", "known_error": "In our tests on over 100 crystals, our DFT code's and VASP's mean charges of an element differed by 0.01 e in the median, and by about 0.3 e at most, in perchlorates, where our DFT code's match a calculation with all the electrons."}, "notes": ["Sites are numbered by element in the order of the structure's list, and are given only where an element's atoms differ by 0.05 e or more.", "A Bader charge is not an oxidation state: in a salt it's usually smaller, and in an alloy it also counts how the atoms share the space.", "Our own script averages the atoms' charges, and gives any maximum of the density on a bond between two like atoms of a non-metal or metalloid to those atoms.", "Electrons between the atoms, as in an electride, count as an atom's unless the density has a maximum there.", "The remaining notes are on the crystal's structure and ground state.", "r²SCAN puts the magnetic metals Cr, Fe and Co too low in energy beside many of their compounds, so one that has been made can seem unstable, most of all where that element is among its competing phases.", "r²SCAN can give a metal moments that are too large, or that the real one lacks, and can choose the wrong order."], "structure": {"cell": {"a": 3.629, "b": 3.752, "c": 7.568}, "sites": [["Fe", "1a", 0, 0, 0], ["Fe", "1c", 0, 0, 0.5], ["Fe", "1f", 0.5, 0.5, 0], ["Ni", "2r", 0, 0.5, 0.2412], ["Pd", "1h", 0.5, 0.5, 0.5], ["Pd", "2s", 0.5, 0, 0.2435]], "relaxed_in": "r²SCAN", "starting_structure": "a calculated one from the Alexandria database"}, "values": {"mean_charges_e": {"Fe": 0.56, "Ni": -0.03, "Pd": -0.54}, "charges_of_unlike_sites_e": {"Fe1": 0.49, "Fe2": 0.73, "Fe3": 0.46, "Pd1": -0.45, "Pd2": -0.58}, "mean_basin_volumes_Å3": {"Fe": 10.8, "Ni": 11.7, "Pd": 15.8}}, "ground_state": {"method": "r²SCAN", "program": "our DFT code", "energy_above_hull_meV_per_atom": 39, "magnetic_order": "ferromagnetic"}, "run_times": {"this_property": ["Our DFT code, r²SCAN single point with Bader charges (8 atoms, 880 k-points, spin-polarised): 44 s on 16 vCPUs (AMD EPYC)."]}}